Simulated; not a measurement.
{"formula": "SrHPO3·H2O", "space_group": "P2_1/c", "property": "lattice thermal conductivity", "of": {"temperature_K": 600}, "method": {"name": "the phonons' Boltzmann equation with three-phonon, four-phonon and isotope scattering, and wave-like tunnelling between branches, on forces from r²SCAN+rVV10", "program": "The DFT code, phono3py 4.13 and FourPhonon 1.3, with our own scripts for the force constants", "known_error": "In our tests near 300 K, some in PBEsol, crystals that were too anharmonic for this method or had imaginary modes came out at 0.3 to 4 times the measured value."}, "notes": ["An element's sites are numbered in the order in which the structure lists them.", "Wavevectors q are in the reciprocal axes of the conventional cell.", "The remaining notes are on the crystal's structure and ground state.", "The gap in r²SCAN+rVV10 is typically 20 to 30% too narrow, by our tests."], "caution": "Some of these results are doubtful; see the notes after them.", "values": {"conductivity_W_per_m_K": null}, "structure": {"cell": {"a": 7.387, "b": 7.031, "c": 8.178, "beta": 107.97}, "sites": [["Sr", "4e", 0.1284, 0.1464, 0.3414], ["H", "4e", 0.3052, 0.0476, 0.7242], ["H", "4e", 0.4001, 0.7453, 0.5005], ["H", "4e", 0.4942, 0.1233, 0.7022], ["P", "4e", 0.2302, 0.6599, 0.5069], ["O", "4e", 0.0725, 0.6891, 0.9564], ["O", "4e", 0.1818, -0.0017, 0.8716], ["O", "4e", 0.269, 0.5905, 0.6904], ["O", "4e", 0.3546, 0.1319, 0.6522]], "relaxed_in": "r²SCAN+rVV10", "starting_structure": "a measured one from the Crystallography Open Database"}, "ground_state": {"method": "r²SCAN+rVV10", "program": "dft", "energy_above_hull_meV_per_atom": 28, "magnetic_order": "none"}, "notes_on_the_results": {"notes": ["The conductivity isn't settled, since the calculation gives its phonons a mean width of 24.5% of their frequencies, counting none as over 100%, which is too wide for the method, whose limit is 8%. That width may be the method's error, since the crystal has stiff bonds, with phonons up to 3434 cm⁻¹, and where such bonds swing, as in a molecular ion, this method can overstate four-phonon scattering. Without four-phonon scattering, whose calculated rates are unsure once they are so high, the mean width would be 5.4%. The fitted force constants give no imaginary phonon.", "Much of the heat would pass by tunnelling between modes, which this method overestimates in a crystal of weakly bound layers, chains or molecules. The solution itself came to 1.16 W/(m K), as a mean over directions. That and the figures below may be far off, and count as no values. In our tests, crystals that were too anharmonic mostly came out at 0.4 to 0.9 times their measured conductivities, but CuI at 4 times. The force constants were fitted to the forces in 70 randomly displaced supercells, with Born charges found by perturbation theory with r²SCAN.", "By direction, the solution came to 1.41 W/(m K) along a, 0.94 along b and 1.19 along c, and its principal values are 0.94, 1.12 and 1.42. The lowest lies along b. The lowest isn't settled, since much of it is tunnelling between modes, which this method overestimates across weakly bound layers or chains.", "The heat capacity is 2.76 MJ/(m³ K). In displacements as large as classical thermal motion's, the cubic forces are 22% of the harmonic ones. The strongest bonds set that figure, which says little of a loosely held atom. Over all the modes, most of which carry little heat, the phonons' widths are on average 24.5% of their frequencies, and would be 5.4% without four-phonon scattering. Four-phonon collisions make 52% of the scattering of those that carry the heat.", "Half of the heat is carried by phonons below 51 cm⁻¹, and nine tenths below 451, in a spectrum that reaches 3434 and whose widest gap runs from 2445 to 3284. Half is carried by free paths of over 1.4 nm, in modes that hold 0.71% of the heat capacity. Half is carried by phonons that are faster than 2.2 km/s, and half by those that live longer than 0.55 ps. These medians follow whichever modes still carry the heat, so more scattering can raise them.", "By frequency, in steps of 200 cm⁻¹ from zero, the shares of the heat are 83, 7, 2, 0, 0 and 7%. By branch, counted from the lowest at each wavevector, the first 6 carry 22, 26, 17, 2, 2 and 1%, and the other 102 together 30%.", "These are the 8 modes with the largest shares of the heat on this mesh of 125 wavevectors, each with its number of equivalent wavevectors, its frequency, speed and lifetime, and their joint share: branch 3 at q = (1/5, 0, 0), ×2, 42 cm⁻¹, 4.5 km/s, 1.9 ps, 5.3%; branch 2 at q = (0, 0, 1/5), ×2, 26 cm⁻¹, 2.9 km/s, 4.5 ps, 4.8%; branch 1 at q = (1/5, 0, −1/5), ×2, 22 cm⁻¹, 2.2 km/s, 6.8 ps, 4.7%; branch 2 at q = (1/5, 0, 0), ×2, 23 cm⁻¹, 2.7 km/s, 3.8 ps, 3.9%; branch 2 at q = (1/5, 0, 1/5), ×2, 34 cm⁻¹, 2.6 km/s, 5.2 ps, 3.7%; branch 2 at q = (2/5, 1/5, 0), ×4, 54 cm⁻¹, 4.6 km/s, 0.84 ps, 3.2%; branch 3 at q = (1/5, 1/5, 0), ×4, 55 cm⁻¹, 4.7 km/s, 0.60 ps, 3.2%; branch 3 at q = (0, 0, 1/5), ×2, 45 cm⁻¹, 4.7 km/s, 0.93 ps, 2.6%. The modes nearest Γ also stand for the longer waves that the mesh misses, so their shares, and those of the lowest frequencies, depend on the mesh. The four-phonon rates are sampled at random, so the lifetime and share of a mode that is scattered mostly that way can be far off.", "It would be 32% higher without four-phonon scattering, the same with one isotope of each element, and the same by relaxation times. Tunnelling between modes gives 81% of it, or 0.94 W/(m K), which is left out of the shares of the heat above. Our own correction for the longest sound waves, which phono3py's mesh samples poorly, gives 3% of the conductivity. In grains of 100 nm, whose walls scatter every phonon, it is 1.15 W/(m K), or 99% as much. That includes 0.94 W/(m K) of tunnelling, which was calculated again with the walls' scattering added to the modes' widths. Of the heat in those grains, tunnelling aside, half is carried below 53 cm⁻¹ and nine tenths below 494, and the lowest three branches carry 64%. Tunnelling isn't calculated again for the mean values without four-phonon scattering and with one isotope of each element, but is held at 0.94 W/(m K).", "By the fitted force constants, the lowest optical mode at Γ is 59 cm⁻¹, with 51% of its kinetic energy on Sr, 36% on O (16% on O3 and 11% on O1) and 13% on P; and the lowest mode of the waves that double the cell, at q = (1/2, 0, 0), is 13 cm⁻¹, moving the atoms mostly along b, with 49% of its kinetic energy on Sr, 33% on O and 17% on P. Under 40 cm⁻¹ the fit can be off by tens of cm⁻¹, and can hide a weak instability. A mode can be low because its atoms are heavy, so these shares needn't show which atom is held most loosely.", "At 600 K its phonons are strongly damped. Heat then also shifts their frequencies, which is left out, and can change the value by a third or more. The widths and the four-phonon share may be too high, and the conductivity too low, since the crystal has stiff bonds, with phonons up to 3434 cm⁻¹, and where such bonds swing, as in a molecular ion, this method can overstate four-phonon scattering. Hydrogen's zero-point motion is large, and its effect on the force constants is left out. In our test, r²SCAN gave LiH 1.5 times its measured conductivity, and NaH 3 times a pressed pellet's.", "In its harmonic spectrum, by frozen waves, a mode at Γ or on the zone's boundary is too soft, beside the calculation's noise, to be sure of its frequency or that it's real."]}, "run_times": {"this_property": ["Drawing of randomly displaced supercells: 4 s on 4 vCPUs (AMD EPYC).", "r²SCAN+rVV10 single point, 74 runs: from 8 s (108 atoms, 2 k-points) to 44 s (180 atoms, 2×2×2 k-mesh) on 16 vCPUs (AMD EPYC), summing to 21 min.", "r²SCAN DFPT permittivity and Born charges with their ground state (36 atoms, 24 k-points, further k-points of its own for the field's response): 21 s on 16 vCPUs (AMD EPYC).", "phono3py and FourPhonon, phonon Boltzmann transport with three-phonon scattering and randomly sampled four-phonon processes, after a fit of force constants to given forces (36 atoms, 125 three-phonon q-points): 11 min on 16 vCPUs (AMD EPYC).", "Together these used 8.7 vCPU-hours."]}}